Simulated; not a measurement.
{"formula": "Cs3SrNi2F9", "space_group": "P-3m1", "property": "altermagnetism and spin splitting", "method": {"name": "r²SCAN+U (U = 2.4 eV on Ni)", "program": "dft", "known_error": "Its classing of a given order agreed with a second analysis for all 137 antiferromagnets in our tests, so it is as sure as the calculated order and structure."}, "notes": ["In the calculated order, spins are opposed in all of the Ni–Ni pairs at 4.24 Å and in none at 6.15 Å. The real crystal's pattern can be another.", "The remaining notes are on the crystal's structure and ground state.", "In our tests on five chlorides and bromides, the gap in r²SCAN with a U was up to 1.5 eV too narrow. We have tested no fluoride, whose gap may be several eV too narrow.", "r²SCAN+U can choose the wrong magnetic order, or give one to a crystal that really has none."], "values": {"is_altermagnet": false, "largest_spin_moment_within_a_sphere_μB": 1.75}, "structure": {"cell": {"a": 6.149, "c": 7.575}, "sites": [["Cs", "1a", 0, 0, 0], ["Cs", "2d", "1/3", "2/3", 0.3244], ["Sr", "1b", 0, 0, 0.5], ["Ni", "2d", "1/3", "2/3", 0.8469], ["F", "3e", 0.5, 0, 0], ["F", "6i", 0.1812, 0.8188, 0.6888]], "relaxed_in": "r²SCAN+U (U = 2.4 eV on Ni)", "starting_structure": "a calculated one from the Alexandria database"}, "ground_state": {"method": "r²SCAN+U", "program": "dft", "energy_above_hull_meV_per_atom": 32, "magnetic_order": "antiferromagnetic"}, "notes_on_the_results": {"notes": ["It isn't an altermagnet, since an inversion takes one spin's atoms to the other's, which makes the two spins' bands the same at every k-point. None of the orders that were searched is one."]}}